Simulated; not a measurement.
{"formula": "VRu3", "space_group": "P6_3/mmc", "property": "Bader charges", "method": {"name": "r²SCAN, with Bader's analysis of the density", "program": "our DFT code", "known_error": "In our tests on over 100 crystals, our DFT code's and VASP's mean charges of an element differed by 0.01 e in the median, and by about 0.3 e at most, in perchlorates, where our DFT code's match a calculation with all the electrons."}, "notes": ["A Bader charge is not an oxidation state: in a salt it's usually smaller, and in an alloy it also counts how the atoms share the space.", "Our own script averages the atoms' charges, and gives any maximum of the density on a bond between two like atoms of a non-metal or metalloid to those atoms.", "Electrons between the atoms, as in an electride, count as an atom's unless the density has a maximum there."], "caution": "The crystal's structure or ground state is in some doubt; see the notes after the results.", "values": {"mean_charges_e": {"V": 1.16, "Ru": -0.39}, "mean_basin_volumes_Å3": {"V": 9.0, "Ru": 14.9}}, "structure": {"cell": {"a": 5.415, "c": 4.234}, "sites": [["V", "2c", "1/3", "2/3", 0.25], ["Ru", "6h", 0.8307, 0.6614, 0.25]], "relaxed_in": "r²SCAN", "starting_structure": "a calculated one from the Materials Project"}, "ground_state": {"method": "r²SCAN", "program": "our DFT code", "energy_above_hull_meV_per_atom": 71, "magnetic_order": "ferromagnetic"}, "notes_on_the_results": {"notes": ["The remaining notes are on the crystal's structure and ground state.", "DFT often gives a metal weak moments that the real one lacks, so this one's may not be real."]}, "run_times": {"this_property": ["Our DFT code, r²SCAN single point with Bader charges (8 atoms, 972 k-points, spin-polarised): 59 s on 4 vCPUs (AMD EPYC)."]}}